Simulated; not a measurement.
{"formula": "AsSe2", "space_group": "C2", "property": "spin–orbit splittings at the band edges", "method": {"name": "r²SCAN with spin–orbit coupling", "program": "dft", "known_error": "In our tests on 11 semiconductors with no atom heavier than tellurium, r²SCAN's split-off energies were typically 5% under the measured ones (in Carrier and Wei, arXiv:cond-mat/0403409), while its gaps are usually too narrow, and its spin splittings have had only one test against measurement (Sakano et al., arXiv:1205.3005)."}, "notes": ["The bands, and so the gap, were made self-consistent with spin–orbit coupling, with no atom moved.", "Coordinates of k are in the reciprocal axes of the conventional cell.", "The remaining notes are on the crystal's structure and ground state.", "The gap in r²SCAN+rVV10 is typically 20 to 30% too narrow, by our tests."], "values": {"r²SCAN_gap_without_the_coupling_eV": 1.3, "r²SCAN_gap_with_the_coupling_eV": 1.27, "valence_top_at": "near k = (1.01, 0.23, −0.04)", "conduction_bottom_at": "near k = (0.94, 0, −0.44)", "valence_spin_splitting_meV": 4, "conduction_spin_splitting_meV": 16, "conduction_spin_splitting_coefficient_α_eV_Å": 0.25}, "structure": {"cell": {"a": 15.448, "b": 4.166, "c": 11.925, "beta": 124.08}, "sites": [["As", "4c", 0.1323, 0, 0.4404], ["As", "4c", 0.184, 0.9137, 0.059], ["Se", "4c", 0.0332, 0.2793, 0.9319], ["Se", "4c", 0.0916, 0.3678, 0.5662], ["Se", "4c", 0.1681, 0.7929, 0.8516], ["Se", "4c", 0.2039, 0.3793, 0.3513]], "relaxed_in": "r²SCAN+rVV10", "starting_structure": "a calculated one from the Alexandria database"}, "ground_state": {"method": "r²SCAN+rVV10", "program": "dft", "energy_above_hull_meV_per_atom": 15, "magnetic_order": "none"}, "notes_on_the_results": {"notes": ["Without the coupling, neither edge is a threefold level that lies clear of the other bands, so no split-off energy is given.", "Spins at the valence edge: the band's two branches lie 3.7 meV apart. The edge is a valley away from the k-points at which time reversal makes them meet, so it has no Rashba coefficient. Of such points the band comes nearest to the edge at the zone-boundary point k = (0.5, 0.5, 0), 321 meV lower, near which its branches part by 2αk, with α of 0.23 eV Å along [3 −1 −3], 0.05 roughly along [2 1 3], and next to nothing at right angles to both.", "Spins at the conduction edge: the band's two branches lie 16 meV apart. The edge lies 0.034 Å⁻¹ from the zone-boundary point k = (1, 0, −0.5), where time reversal makes them meet, and 4.2 meV lower than the band there. Near that point they part by 2αk, with a linear coefficient α of 0.25 eV Å roughly along [0 0 1], 0.06 roughly along [3 0 2], and next to nothing at right angles to both. The spins keep mostly to one axis, roughly along [2 0 3]. Their component along it makes up 96% of their squared length, with each direction of k weighted by its splitting squared."]}, "run_times": {"this_property": ["r²SCAN single point, 2 runs (12 atoms): 16 s (36 k-points) and 33 s (120 k-points) on 4 vCPUs (AMD EPYC).", "r²SCAN single point with band energies (12 atoms, 36 k-points, bands at 84 k-points): 13 s on 16 vCPUs (AMD EPYC).", "r²SCAN single point with band energies, 3 runs (12 atoms, 36 k-points): from 27 s to 47 s (both of those: bands at 15 k-points) on 4 vCPUs, summing to 1.9 min.", "r²SCAN+SOC single point with band energies (12 atoms, 36 k-points, with a search for the band edges): 9.0 min on 16 vCPUs (AMD EPYC).", "Together these used 2.6 vCPU-hours."]}}